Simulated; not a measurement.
{"formula": "LuNi", "space_group": "Pnma", "property": "relaxed structure and ground state", "method": {"name": "vdW-DF-cx", "program": "VASP 6.6.1", "in_general": "The crystal is relaxed with density functional theory in VASP, a plane-wave PAW code, using vdW-DF-cx, a nonlocal van der Waals functional, with spin. DFT starts from a learned potential's guess (PET-MAD or PET-OMat) where that lies near the starting structure, and from the starting structure too where the guess goes far. A few collinear magnetic orders are tried wherever a moment survives, and the relaxation keeps the starting symmetry unless such an order lowers it. All this is at 0 K, for perfectly ordered crystals, without zero-point energy, spin–orbit coupling or a Hubbard U. VASP gives the energies, forces and stresses, and our own optimiser moves the atoms and the cell, with the stress corrected for the finite cutoff."}, "values": {"volume_Å3_per_atom": 18.03, "density_g_per_cm3": 10.76, "formation_energy_eV_per_atom": -0.499, "band_gap_eV": 0.0, "magnetic_order": "none"}, "structure": {"cell": {"a": 6.823, "b": 4.023, "c": 5.254}, "sites": [["Lu", "4c", 0.1793, 0.25, 0.1315], ["Ni", "4c", 0.0377, 0.25, 0.6289]], "relaxed_in": "vdW-DF-cx", "starting_structure": "a calculated one from the Materials Project", "before_relaxation": {"space_group": "Pnma", "cell": {"a": 6.887, "b": 4.015, "c": 5.297}, "sites": [["Lu", "4c", 0.1798, 0.25, 0.1321], ["Ni", "4c", 0.0355, 0.25, 0.626]]}}, "notes_on_the_results": {"notes": ["Relaxed LuNi: space group Pnma, 8 atoms in the primitive cell, 18.03 Å³ per atom, 10.76 g/cm³", "Neighbours: Lu has 7 Ni (3 at 2.79, 3 at 2.80 and 1 at 2.81 Å) and 8 Lu (4 at 3.45, 2 at 3.46 and 2 at 3.63 Å). Ni has 2 Ni at 2.48 Å (108° apart) and 7 Lu (3 at 2.79, 3 at 2.80 and 1 at 2.81 Å).", "Formation energy: −0.499 eV per atom, from hcp Lu (space group P6_3/mmc) and ferromagnetic fcc Ni (space group Fm-3m).", "Magnetism: no moments. No lower state came from starting with parallel spins.", "Band gap (vdW-DF-cx): none, so it is a metal. The density of states at the Fermi level, averaged over about 0.1 eV, is 0.65 per eV per atom."]}, "run_times": {"this_calculation": ["VASP, vdW-DF-cx single point, 5 runs (8 atoms): from 98 s (36 k-points, spin-polarised, light settings) to 4.2 min (320 k-points) on 16 vCPUs, summing to 15 min.", "The learned potential PET-OMat, finite-difference Hessian to precondition DFT's relaxation, 2 runs (8 atoms): 7 to 8 s each on 4 vCPUs (Intel Xeon).", "VASP, vdW-DF-cx relaxation, 2 runs (8 atoms, 4 steps): 8.1 min (120 k-points) and 21 min (320 k-points) on 16 vCPUs (AMD EPYC).", "VASP, vdW-DF-cx single point with band energies (8 atoms, 320 k-points, bands at 170 k-points): 8.5 min on 16 vCPUs (AMD EPYC).", "Together these used 14 vCPU-hours."]}}